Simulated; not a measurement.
{"series": "Core levels after adsorption of compounds of Zr on dried amorphous SiO₂, with strained, exposed Si and 1.4 free OH per nm²", "what_changes": "the ligands", "about": "These values are gathered from the members' own records, and the series may have further members that aren't given here. A pair of members is compared in the methods that have both. The methods disagree on it if two put it in opposite orders, each by more than any stated margin, and it's otherwise too close to tell if one is within that margin. Signs are counted likewise. A percentage is null where the mean size is within the margin. Agreement between methods doesn't show that they're right.", "quantities": [{"quantity": "Zr 3d5/2 binding energy from the clean face's vacuum level, in eV", "methods_and_checks": ["Plane-wave PAW DFT in VASP 6.6.1, as the difference of total energies with and without a core hole, corrected on a surface for the hole's periodic images. Each functional takes the same structure, which r²SCAN+rVV10 in our DFT code relaxed, mostly from a learned potential's proposal. Each element's binding energies are tied to one measured line, so the functionals' agreement on their size shows little, and it's their changes between members that test them. The runs have a frozen core, and on our test molecules r²SCAN's 2p shifts of Al, Si, P and S were on average 6 to 7% larger than all-electron PySCF's, by up to 0.6 eV, and some metals' were off by as large a share or more. A small shift whose initial- and final-state parts nearly cancel can be off by a larger one. A member with unlike atoms of an element gives the sort that its note names. Unless the quantity names an element, that atom can be of another element from one member to the next, as the one that binds comes first. Outside metals each face has its own zero, its vacuum level, so a change of binding energy between faces includes that of their potentials, and spectra wouldn't show it as it stands. Members can differ in their site and coverage, and their own records have the known errors."], "members": [{"member": "ZrCl4", "note": "3d5/2 of Zr in ZrCl4, bonded to 4 Cl, and to O of the surface; its sort is unchecked against measurements", "r²SCAN": 188.57, "HSE06": 188.59, "PBEsol": 188.12}, {"member": "Zr(NMe2)4", "note": "3d5/2 of Zr in Zr(NMe2)4, bonded to 4 N, and to O of the surface; its sort is unchecked against measurements", "r²SCAN": 187.18, "HSE06": 187.22, "PBEsol": 186.83}, {"member": "ZrCp(NMe2)3", "note": "3d5/2 of Zr in ZrCp(NMe2)3, bonded to 3 N and 5 C, and to O of the surface; its own record has a doubt; its sort is unchecked against measurements", "r²SCAN": 187.53, "HSE06": 187.52, "PBEsol": 187.19}, {"member": "Zr(NEtMe)4", "note": "3d5/2 of Zr in Zr(NEtMe)4, bonded to 4 N, and to O of the surface; its sort is unchecked against measurements", "r²SCAN": 187.13, "HSE06": 187.18, "PBEsol": 186.79}], "agreement": {"margin": 0.1, "all methods": {"on_each_member's_sign": {"agree": 4, "disagree": 0}, "on_each_pair's_order": {"agree": 5, "disagree": 0, "too_close_to_tell": 1}}, "HSE06 against r²SCAN": {"on_each_member's_sign": {"agree": 4, "disagree": 0}, "on_each_pair's_order": {"agree": 5, "disagree": 0, "too_close_to_tell": 1}, "mean_difference": 0.025, "mean_absolute_difference_as_percent_of_the_mean_size": 0.0, "mean_absolute_difference_in_changes_between_members_as_percent_of_their_mean_size": 4.3}, "PBEsol against r²SCAN": {"on_each_member's_sign": {"agree": 4, "disagree": 0}, "on_each_pair's_order": {"agree": 5, "disagree": 0, "too_close_to_tell": 1}, "mean_difference": -0.37, "mean_absolute_difference_as_percent_of_the_mean_size": 0.2, "mean_absolute_difference_in_changes_between_members_as_percent_of_their_mean_size": 7.3}}}, {"quantity": "shift of the named atom's line from the free molecule's, in eV", "methods_and_checks": ["Plane-wave PAW DFT in VASP 6.6.1, as the difference of total energies with and without a core hole, corrected on a surface for the hole's periodic images. Each functional takes the same structure, which r²SCAN+rVV10 in our DFT code relaxed, mostly from a learned potential's proposal. Each element's binding energies are tied to one measured line, so the functionals' agreement on their size shows little, and it's their changes between members that test them. The runs have a frozen core, and on our test molecules r²SCAN's 2p shifts of Al, Si, P and S were on average 6 to 7% larger than all-electron PySCF's, by up to 0.6 eV, and some metals' were off by as large a share or more. A small shift whose initial- and final-state parts nearly cancel can be off by a larger one. A member with unlike atoms of an element gives the sort that its note names. Unless the quantity names an element, that atom can be of another element from one member to the next, as the one that binds comes first. Outside metals each face has its own zero, its vacuum level, so a change of binding energy between faces includes that of their potentials, and spectra wouldn't show it as it stands. Members can differ in their site and coverage, and their own records have the known errors."], "members": [{"member": "ZrCl4", "note": "3d5/2 of Zr in ZrCl4, bonded to 4 Cl, and to O of the surface; counted from free ZrCl4's Zr bonded to 4 Cl; its sort is unchecked against measurements", "r²SCAN": -0.78, "HSE06": -0.76, "PBEsol": -0.83}, {"member": "Zr(NMe2)4", "note": "3d5/2 of Zr in Zr(NMe2)4, bonded to 4 N, and to O of the surface; counted from free Zr(NMe2)4's Zr bonded to 4 N; its sort is unchecked against measurements", "r²SCAN": 1.96, "HSE06": 1.99, "PBEsol": 1.9}, {"member": "ZrCp(NMe2)3", "note": "3d5/2 of Zr in ZrCp(NMe2)3, bonded to 3 N and 5 C, and to O of the surface; counted from free ZrCp(NMe2)3's Zr bonded to 3 N and 5 C; its own record has a doubt; its sort is unchecked against measurements", "r²SCAN": 2.07, "HSE06": 2.12, "PBEsol": 2.0}, {"member": "Zr(NEtMe)4", "note": "3d5/2 of Zr in Zr(NEtMe)4, bonded to 4 N, and to O of the surface; counted from free Zr(NEtMe)4's Zr bonded to 4 N; its sort is unchecked against measurements", "r²SCAN": 1.98, "HSE06": 2.02, "PBEsol": 1.92}], "agreement": {"margin": 0.1, "all methods": {"on_each_member's_sign": {"agree": 4, "disagree": 0}, "on_each_pair's_order": {"agree": 3, "disagree": 0, "too_close_to_tell": 3}}, "HSE06 against r²SCAN": {"on_each_member's_sign": {"agree": 4, "disagree": 0}, "on_each_pair's_order": {"agree": 4, "disagree": 0, "too_close_to_tell": 2}, "mean_difference": 0.035, "mean_absolute_difference_as_percent_of_the_mean_size": 2.1, "mean_absolute_difference_in_changes_between_members_as_percent_of_their_mean_size": 1.2}, "PBEsol against r²SCAN": {"on_each_member's_sign": {"agree": 4, "disagree": 0}, "on_each_pair's_order": {"agree": 3, "disagree": 0, "too_close_to_tell": 3}, "mean_difference": -0.06, "mean_absolute_difference_as_percent_of_the_mean_size": 3.5, "mean_absolute_difference_in_changes_between_members_as_percent_of_their_mean_size": 0.7}}}, {"quantity": "shift from the substrate's own line, of a surface atom that the species has changed, in eV", "methods_and_checks": ["Plane-wave PAW DFT in VASP 6.6.1, as the difference of total energies with and without a core hole, corrected on a surface for the hole's periodic images. Each functional takes the same structure, which r²SCAN+rVV10 in our DFT code relaxed, mostly from a learned potential's proposal. Each element's binding energies are tied to one measured line, so the functionals' agreement on their size shows little, and it's their changes between members that test them. The runs have a frozen core, and on our test molecules r²SCAN's 2p shifts of Al, Si, P and S were on average 6 to 7% larger than all-electron PySCF's, by up to 0.6 eV, and some metals' were off by as large a share or more. A small shift whose initial- and final-state parts nearly cancel can be off by a larger one. A member with unlike atoms of an element gives the sort that its note names. Unless the quantity names an element, that atom can be of another element from one member to the next, as the one that binds comes first. Outside metals each face has its own zero, its vacuum level, so a change of binding energy between faces includes that of their potentials, and spectra wouldn't show it as it stands. Members can differ in their site and coverage, and their own records have the known errors."], "members": [{"member": "ZrCl4", "note": "1s of surface O bonded to H and Si, and to Zr of the species; its sort is unchecked against measurements", "r²SCAN": 1.46, "HSE06": 1.48, "PBEsol": 1.37}, {"member": "Zr(NMe2)4", "note": "2p3/2 of surface Si bonded to 4 O, and to N of the species; the mean of 1 at -0.35 and 1 at 0.16 in r²SCAN; its sort is unchecked against measurements", "r²SCAN": -0.09, "HSE06": -0.05, "PBEsol": -0.1}, {"member": "ZrCp(NMe2)3", "note": "2p3/2 of surface Si bonded to 4 O, and to N of the species; the mean of 1 at -0.33 and 1 at 0.13 in r²SCAN; its own record has a doubt; its sort is unchecked against measurements", "r²SCAN": -0.1, "HSE06": -0.06, "PBEsol": -0.1}, {"member": "Zr(NEtMe)4", "note": "2p3/2 of surface Si bonded to 4 O, and to N of the species; the mean of 1 at -0.41 and 1 at 0.11 in r²SCAN; its sort is unchecked against measurements", "r²SCAN": -0.15, "HSE06": -0.1, "PBEsol": -0.16}], "agreement": {"margin": 0.1, "all methods": {"on_each_member's_sign": {"agree": 1, "disagree": 0, "too_close_to_tell": 3}, "on_each_pair's_order": {"agree": 3, "disagree": 0, "too_close_to_tell": 3}}, "HSE06 against r²SCAN": {"on_each_member's_sign": {"agree": 1, "disagree": 0, "too_close_to_tell": 3}, "on_each_pair's_order": {"agree": 3, "disagree": 0, "too_close_to_tell": 3}, "mean_difference": 0.0375, "mean_absolute_difference_as_percent_of_the_mean_size": 8.3, "mean_absolute_difference_in_changes_between_members_as_percent_of_their_mean_size": 1.9}, "PBEsol against r²SCAN": {"on_each_member's_sign": {"agree": 2, "disagree": 0, "too_close_to_tell": 2}, "on_each_pair's_order": {"agree": 3, "disagree": 0, "too_close_to_tell": 3}, "mean_difference": -0.0275, "mean_absolute_difference_as_percent_of_the_mean_size": 6.1, "mean_absolute_difference_in_changes_between_members_as_percent_of_their_mean_size": 5.6}}}, {"quantity": "N 1s binding energy from the clean face's vacuum level, in eV", "methods_and_checks": ["Plane-wave PAW DFT in VASP 6.6.1, as the difference of total energies with and without a core hole, corrected on a surface for the hole's periodic images. Each functional takes the same structure, which r²SCAN+rVV10 in our DFT code relaxed, mostly from a learned potential's proposal. Each element's binding energies are tied to one measured line, so the functionals' agreement on their size shows little, and it's their changes between members that test them. The runs have a frozen core, and on our test molecules r²SCAN's 2p shifts of Al, Si, P and S were on average 6 to 7% larger than all-electron PySCF's, by up to 0.6 eV, and some metals' were off by as large a share or more. A small shift whose initial- and final-state parts nearly cancel can be off by a larger one. A member with unlike atoms of an element gives the sort that its note names. Unless the quantity names an element, that atom can be of another element from one member to the next, as the one that binds comes first. Outside metals each face has its own zero, its vacuum level, so a change of binding energy between faces includes that of their potentials, and spectra wouldn't show it as it stands. Members can differ in their site and coverage, and their own records have the known errors."], "members": [{"member": "Zr(NMe2)4", "note": "1s of N in Zr(NMe2)4, bonded to 2 C and Zr, and to Si of the surface; its sort is unchecked against measurements", "r²SCAN": 404.99, "HSE06": 405.11, "PBEsol": 405.12}, {"member": "ZrCp(NMe2)3", "note": "1s of N in ZrCp(NMe2)3, bonded to 2 C and Zr, and to Si of the surface; its own record has a doubt; its sort is unchecked against measurements", "r²SCAN": 405.02, "HSE06": 405.11, "PBEsol": 405.15}, {"member": "Zr(NEtMe)4", "note": "1s of N in Zr(NEtMe)4, bonded to 2 C and Zr, and to Si of the surface; its sort is unchecked against measurements", "r²SCAN": 404.78, "HSE06": 404.88, "PBEsol": 404.92}], "agreement": {"margin": 0.1, "all methods": {"on_each_member's_sign": {"agree": 3, "disagree": 0}, "on_each_pair's_order": {"agree": 2, "disagree": 0, "too_close_to_tell": 1}}, "HSE06 against r²SCAN": {"on_each_member's_sign": {"agree": 3, "disagree": 0}, "on_each_pair's_order": {"agree": 2, "disagree": 0, "too_close_to_tell": 1}, "mean_difference": 0.103, "mean_absolute_difference_as_percent_of_the_mean_size": 0.0, "mean_absolute_difference_in_changes_between_members_as_percent_of_their_mean_size": 12.5}, "PBEsol against r²SCAN": {"on_each_member's_sign": {"agree": 3, "disagree": 0}, "on_each_pair's_order": {"agree": 2, "disagree": 0, "too_close_to_tell": 1}, "mean_difference": 0.133, "mean_absolute_difference_as_percent_of_the_mean_size": 0.0, "mean_absolute_difference_in_changes_between_members_as_percent_of_their_mean_size": 4.2}}}, {"quantity": "C 1s binding energy from the clean face's vacuum level, in eV", "methods_and_checks": ["Plane-wave PAW DFT in VASP 6.6.1, as the difference of total energies with and without a core hole, corrected on a surface for the hole's periodic images. Each functional takes the same structure, which r²SCAN+rVV10 in our DFT code relaxed, mostly from a learned potential's proposal. Each element's binding energies are tied to one measured line, so the functionals' agreement on their size shows little, and it's their changes between members that test them. The runs have a frozen core, and on our test molecules r²SCAN's 2p shifts of Al, Si, P and S were on average 6 to 7% larger than all-electron PySCF's, by up to 0.6 eV, and some metals' were off by as large a share or more. A small shift whose initial- and final-state parts nearly cancel can be off by a larger one. A member with unlike atoms of an element gives the sort that its note names. Unless the quantity names an element, that atom can be of another element from one member to the next, as the one that binds comes first. Outside metals each face has its own zero, its vacuum level, so a change of binding energy between faces includes that of their potentials, and spectra wouldn't show it as it stands. Members can differ in their site and coverage, and their own records have the known errors."], "members": [{"member": "Zr(NMe2)4", "note": "1s of C in Zr(NMe2)4, bonded to 3 H and N; its sort is unchecked against measurements", "r²SCAN": 291.7, "HSE06": 291.74, "PBEsol": 291.64}, {"member": "ZrCp(NMe2)3", "note": "1s of C in ZrCp(NMe2)3, bonded to 3 H and N; its own record has a doubt; its sort is unchecked against measurements", "r²SCAN": 291.7, "HSE06": 291.74, "PBEsol": 291.63}, {"member": "Zr(NEtMe)4", "note": "1s of C in Zr(NEtMe)4, bonded to 3 H and N; its sort is unchecked against measurements", "r²SCAN": 291.65, "HSE06": 291.69, "PBEsol": 291.59}], "agreement": {"margin": 0.1, "all methods": {"on_each_member's_sign": {"agree": 3, "disagree": 0}, "on_each_pair's_order": {"agree": 0, "disagree": 0, "too_close_to_tell": 3}}, "HSE06 against r²SCAN": {"on_each_member's_sign": {"agree": 3, "disagree": 0}, "on_each_pair's_order": {"agree": 0, "disagree": 0, "too_close_to_tell": 3}, "mean_difference": 0.04, "mean_absolute_difference_as_percent_of_the_mean_size": 0.0, "mean_absolute_difference_in_changes_between_members_as_percent_of_their_mean_size": null}, "PBEsol against r²SCAN": {"on_each_member's_sign": {"agree": 3, "disagree": 0}, "on_each_pair's_order": {"agree": 0, "disagree": 0, "too_close_to_tell": 3}, "mean_difference": -0.0633, "mean_absolute_difference_as_percent_of_the_mean_size": 0.0, "mean_absolute_difference_in_changes_between_members_as_percent_of_their_mean_size": null}}}]}